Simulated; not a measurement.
{"formula": "TbHo3S6", "space_group": "P2_1/m", "property": "point defect", "of": {"defect": "Mg on Ho's site", "site": ["Ho", "2e", 0.1611, 0.25, 0.5843]}, "method": {"name": "r²SCAN supercell at one k-point, searched from several starting structures in PBEsol, corrected for its size, and set against HSE06's band edges", "program": "VASP 6.6.1, with our DFT code for the band edges and the permittivity, and pydefect 0.10.1 for the correction", "known_error": "Twenty-four acceptors' levels were 0.26 eV from measured ones on average, and mostly too deep; formation energies were 0.5 eV off for Schottky and Frenkel pairs, nearly all in halides, and a like calculation of neutral oxygen vacancies was 0.8 eV off."}, "notes": ["Charges from +1 to −1 were calculated, in a supercell of 60 atoms whose images lie 11.0 Å apart. There, at one mean-value k-point, away from Γ, VASP relaxed twelve defect structures with PBEsol, and then, with r²SCAN, the best at each charge that the defect held. A relaxation stops, often at its first step in the second functional, once it is predicted to gain under 4 meV more in the first or 8 meV in the second, and that gain is counted. One that runs out of steps may have up to 50 meV left. The size correction (after Kumagai and Oba) uses a static permittivity of 14.6 to 17.7 by axis. Of three sites it is on the one that is lowest at a charge of −1, by 0.07 and 0.46 eV in PBEsol. Its other charges were started only there, and on another site its levels may differ.", "This Mg has no valence electron left to give once the defect's charge is −1, so at +1 the further holes are on the host's atoms. Only the nearest neighbours are listed, so longer bonds may be left out.", "The remaining notes are on the crystal's structure and ground state.", "Tb and Ho are calculated as trivalent, with their 4f electrons held in the core, so those moments and levels are left out. Their PAW files are pslibrary's, regenerated with an added f projector that was set by agreement with VASP.", "The gap in r²SCAN is typically 20 to 30% too narrow, by our tests."], "caution": "Some of these results are doubtful; see the notes after them.", "structure": {"cell": {"a": 10.966, "b": 3.925, "c": 11.233, "beta": 108.77}, "sites": [["Tb", "2e", 0.0452, 0.25, 0.1913], ["Ho", "2e", 0.1611, 0.25, 0.5843], ["Ho", "2e", 0.4343, 0.25, 0.3317], ["Ho", "2e", 0.682, 0.25, 0.0032], ["S", "2e", 0.1122, 0.25, 0.9626], ["S", "2e", 0.3973, 0.25, 0.5623], ["S", "2e", 0.4774, 0.25, 0.1127], ["S", "2e", 0.7433, 0.25, 0.7757], ["S", "2e", 0.8077, 0.25, 0.2509], ["S", "2e", 0.9184, 0.25, 0.5975]], "relaxed_in": "r²SCAN", "starting_structure": "a calculated one from the Alexandria database"}, "values": {"host_band_gap_eV": 1.9, "stable_charges": [1, -1], "further_charges_may_be_stable": true, "transition_levels": [{"charges": "+1/-1", "above_valence_band_eV": 0.22, "below_conduction_band_eV": 1.68}], "formation_energy_with_fermi_level_at_valence_band_top_eV": {"+1": 0.84, "-1": 1.28}, "formation_energy_with_fermi_level_in_mid_gap_eV": 0.33, "growth_for_these_energies": {"favours_the_defect": "most", "chemical_potentials_from_elements_at_0_K_eV": {"Mg": -3.31, "Ho": -5.96}, "in_equilibrium_with": ["solid Ho₂S₃ (structure by analogy)", "solid Tb₂S₃ from the Materials Project", "solid MgS from the Materials Project", "solid TbS₂ from the Materials Project"]}}, "ground_state": {"method": "r²SCAN", "program": "our DFT code", "energy_above_hull_meV_per_atom": 3, "magnetic_order_without_4f_moments": "none"}, "notes_on_the_results": {"notes": ["Aligned by the mean electrostatic potential, HSE06's valence-band top lies 0.36 eV below r²SCAN's, and its conduction-band bottom 0.10 eV above r²SCAN's, whose gap is 1.44 eV with the supercell's settings. The 4f electrons of Tb and Ho are held in the core, so any band edge, level or trapping that they would bring is left out. Unless it is said below, a deep level stays put while those edges move, so its depth changes by that edge's shift.", "The level (+1/−1) takes more than one electron at once, but there the charge 0 lies 0.04 eV higher with its hole self-trapped (and its self-interaction taken out), so near that a negative U isn't shown.", "At a charge of −1, it has 6 S at 2.54 to 2.88 Å, where Ho had 6 S at 2.64 to 2.76 Å. At a charge of +1, it has 5 S at 2.41 to 2.73 Å, where Ho had 6 S at 2.64 to 2.76 Å (of which 1 S is now 2.98 Å away), and lies 0.4 Å off the site, and one S atom has moved 0.9 Å off its site, and two S have formed a bond of 2.14 Å.", "These energies put the crystal 3 meV per atom above its competing phases of other formulas, which is within the functional's error, so it is taken as level with them, which narrows the chemical potentials' range or fixes them.", "The following capture's numbers are only for information, and aren't settled, since one of its two states is never stable. At a charge of 0 the defect can capture an electron from the conduction-band bottom, which frees 1.72 eV. The atoms then move, by 2.6 amu^½ Å in mass-weighted distance, and give 0.62 eV to phonons, so the emission peaks at 1.09 eV. Of that relaxation, 0.16 eV is the correction for the cell's size, mostly for the ions' polarisation beyond it. The motion and its forces are only those within the cell. By the forces that set off that motion, the phonons' mean energy is 29 meV, and so the Huang–Rhys factor is 21. That makes the band 0.32 eV wide at half its height in the cold, and 0.44 eV at 300 K. The two states' parabolas cross 0.48 eV up, which is the classical barrier to capture without light. Any error in HSE06's gap passes into these energies. This capture is at the level (0/−1), 0.18 eV above the valence-band top and 1.72 eV below the conduction-band bottom. That isn't among the levels above, since the state at a charge of 0 misses being stable by 0.04 eV where it comes nearest. In that state the hole traps itself. It is shared by two S, which close from 3.23 to 2.91 Å and hold 36% and 20% of its orbital.", "With the Fermi level at the valence-band top, the formation energy is 1.10 eV at a charge of 0. By these runs that charge is never stable.", "With the Fermi level less than 0.62 eV below the conduction-band bottom its energy is below zero, so it would form until it had pushed the Fermi level back."]}, "run_times": {"this_property": ["Our DFT code, r²SCAN single point (20 atoms, 24 k-points): 16 s on 4 vCPUs (Intel Xeon).", "Our DFT code, HSE06 single point (20 atoms, 48 k-points): 2.0 min on 32 vCPUs (Intel Xeon).", "Our DFT code, r²SCAN single point with band energies (20 atoms, 48 k-points, bands at 4 k-points): 31 s on 4 vCPUs (Intel Xeon).", "Our DFT code, r²SCAN DFPT Γ-point phonons, permittivity and Born charges with their ground state (20 atoms, 48 k-points, 336-point k-mesh for the field's response in a reduced basis): 26 min on 16 vCPUs (Intel Xeon).", "pydefect, finite-size charge corrections, 19 runs: 2 to 3 s each on 4 vCPUs, summing to 41 s.", "Its runs, timed or not, include those on the perfect crystal, and any on an element, but not those behind its hull of competing phases."]}}